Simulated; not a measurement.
{"formula": "AgAsSe2", "space_group": "P3m1", "property": "effective masses", "method": {"name": "r²SCAN+rVV10 without spin–orbit coupling or phonons, as the bare bands' conductivity masses, averaged over each edge's carriers at 300 K", "program": "The DFT code and BoltzTraP2 26.3.1"}, "notes": ["A carrier's mass is the harmonic mean over directions.", "The distance to the next band is the least at one k-point, among the states within 0.1 eV of the edge.", "The remaining notes are on the crystal's structure and ground state.", "r²SCAN+rVV10 puts Cu's and Ag's filled d levels too high, so such a compound's gap is typically 0.6 to 1.1 eV too narrow, and can close."], "caution": "Some of these results are doubtful; see the notes after them.", "values": {"electron_mass_mₑ": 0.17, "electron_masses_by_direction_mₑ": {"in the ab plane": 0.12, "along c": 0.76}, "electron_density_of_states_mass_mₑ": 0.31, "effective_density_of_conduction_states_at_300_K_per_cm3": 4.3e+18, "conduction_bottom_at": "H", "distance_to_the_next_conduction_band_eV": 1.04, "hole_mass_mₑ": 0.12, "hole_masses_by_direction_mₑ": {"in the ab plane": 0.083, "along c": 2.7}, "hole_density_of_states_mass_mₑ": 0.37, "effective_density_of_valence_states_at_300_K_per_cm3": 5.5e+18, "valence_top_at": "H", "distance_to_the_next_valence_band_eV": 0.55}, "structure": {"cell": {"a": 4.473, "c": 6.129}, "sites": [["Ag", "1a", 0, 0, 0], ["As", "1b", "1/3", "2/3", 0.4946], ["Se", "1a", 0, 0, 0.5717], ["Se", "1b", "1/3", "2/3", 0.1124]], "relaxed_in": "r²SCAN+rVV10", "starting_structure": "a calculated one from the Alexandria database"}, "ground_state": {"method": "r²SCAN+rVV10", "program": "dft", "energy_above_hull_meV_per_atom": 120, "magnetic_order": "none"}, "notes_on_the_results": {"notes": ["The remaining notes are on the crystal's structure and ground state.", "The crystal lies 120 meV per atom above another structure of this formula, one built by analogy with a form of AgAsS₂, in space group R-3.", "Another structure of this formula, a measured one (COD 1509200) in space group R-3m, lies 77 meV per atom below the crystal."], "on_the_method": {"known_error": "Spin–orbit coupling takes much of this crystal's gap, so these masses can be far off, which our tests don't cover."}}, "run_times": {"this_property": ["r²SCAN+rVV10 single point with band energies, 6 runs (4 atoms, 240 k-points): from 11 s (bands at 62 k-points) to 27 s (bands at 262 k-points) on 4 vCPUs (Intel Xeon), summing to 2.0 min.", "BoltzTraP2, band interpolation and Boltzmann transport (4 atoms, 3 bands, 723 irreducible k-points): 46 s on 4 vCPUs (AMD EPYC).", "Together these used 11 vCPU-minutes."]}}